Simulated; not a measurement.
{"step": "MoO2(acac)2* → MoO(acac)2* + O*", "covered_by": "O*, 8 in the cell, or 4.6 a nm²", "abbreviations": {"acac": "acetylacetonate, C5H7O2"}, "face": "Mo(110)", "about": "Part of a network of reactions for the thermal atomic layer deposition of Mo on itself. The slab was cut from the crystal at rev-vdW-DF2's lattice (a = 3.149 Å), and is 6.7 Å thick, with its lowest 50% of atoms held. In rev-vdW-DF2's tests of this slab with Cl, CO and an adatom, a finer k-mesh than the energies' moved an energy of adsorption by up to 0.03 eV (1.5%), a wider cell (where the site was the same) by 0.02 eV (0.8%), and more held layers by 0.02 eV (0.9%), where the percentages are of those energies' mean size. ", "method": "Plane-wave PAW DFT in our DFT code. rev-vdW-DF2 made the structures and vibrations, from starts that learned potentials proposed, and r²SCAN+rVV10, optB88-vdW and RPBE are single points on those structures. optB88-vdW is close kin to rev-vdW-DF2, so their agreement shows little. RPBE has no dispersion, so it binds large fragments too weakly, to the slab and to each other. A star marks what is adsorbed. Energies are electronic, with no zero-point energy unless they say so. PET-MAD ran with D3 dispersion. The slab is Mo100, with its lowest 50 atoms held, in a cell of 1.75 nm² by 25 Å, with a dipole correction. Its k-mesh is 2×2 shifted for structures and 3×3 for energies, which are extrapolated from a Gaussian smearing of 0.2 eV. Each energy had a search for lower electronic states. rev-vdW-DF2's also tested for a magnet, and the other methods have spin only where it found one. In a bond or a structure the slab's atoms are marked (s) and the layer's (l), and z is from the slab's highest atom under the layer alone. Atoms count as bonded within 1.22 times the sum of their covalent radii plus 0.1 Å, and hollows of different stacking aren't told apart. Wavenumbers are with the slab held still, so by the reduced mass the stretch of a bond to one of its atoms is too low, by up to about half where that atom is much the lighter. The layer is held still too, so the stretch of a heavy atom's bond to one of its light atoms can be several times too low. The layer's copies are spectators, and whatever the equation names is added to them. Every structure has that same count, which stay whole on the slab but are arranged anew, and its energy is taken against the layer alone, as its own search arranged it, which needn't be the lowest way. What is added can squeeze the spectators into the rest of a small cell, which can cost more than on a wide face at this coverage. Only a metal atom that is added, bare or in a complex, may bond to spectators, and not if one of its ligands is their like. Any other bond to one counts as another species, and so as another step. Whether such a layer would form, or last at a process's temperature, isn't tested here. Each reactant and product is at its lowest found, in a cell of its own with the whole layer. But MoO2(acac)2* was sought by landing the free molecule, so a lower form may lie behind a barrier. A path may pass through such a form, and the values still count from the given one.", "the_layer_alone_in_rev-vdW-DF2": {"copies_by_their_bonds": {"O to 3 Mo": 8}}, "search": "The learned potential PET-MAD began 18 scans and 40 guesses with the bonds half made, tried tops in 80 further arrangements of the spectators, and refined the lowest. DFT tried 3 of its lowest paths, and a lower one may exist. Moves between sites, of the spectators too, are taken to be faster than the step.", "known_errors": ["Against 15 barriers of small molecules on Ru, Rh, Ir and NiAl, derived from measurements (three are those of functionals that match molecular beams, one of them RPBE), the mean absolute error was 0.41 eV (46% of the mean size) in rev-vdW-DF2, 0.50 (55%) in r²SCAN+rVV10, 0.35 (39%) in optB88-vdW and 0.16 (18%) in RPBE. On average rev-vdW-DF2 put the 7 from the gas 0.56 eV (77%) too low, the 5 splittings on the surface 0.29 eV (31%) too low and the 3 recombinations 0.28 eV (22%) too high. In rev-vdW-DF2, 29 differences between them of over 0.2 eV (0.87 on average) were 58% off, and 86% had the right sign. So rev-vdW-DF2 missed our pass mark (0.2 eV and 25%, with differences under 50% off and 85% right in sign). RPBE met it. Trends between faces are barely tested. No measured case had a halogen, a precursor or a large ligand, or was on Mo or a silicide.", "In all 26 whole reactions that were checked against tabulated enthalpies (of metal halides, carbonyls and RuO₄), all four methods put the way from the gaseous precursor to the film too far uphill, by a mean 1.6 to 1.9 eV a molecule (47% to 57% of the mean size). Their spread doesn't show this error, and how it's shared among the steps is unknown.", "That check is of clean faces. Among spectators only two values were checked, water's binding among O on Ru and CO's barrier to burning among O on Rh (with 0.44 of a layer, against the measured 0.5), and the mean absolute error was 0.18 eV (20% of the mean size) in rev-vdW-DF2, 0.33 (37%) in r²SCAN+rVV10, 0.18 (21%) in optB88-vdW and 0.27 (30%) in RPBE. These are too few for a pass.", "A lower arrangement may exist. A fragment that is no step's reactant has seldom had such a start.", "Of 161 random states and tops on covered faces, a search twice as long from another seed found one lower by over 0.1 eV for 29 (18%), by 1.12 eV at most, and only a higher one for 25. It found one for 1 of the 2 that had none.", "In 14 random cases with no spin in the narrower cells, VASP's r²SCAN+rVV10 gave the saddles' heights over their two ends within 0.008 eV of this program's on average (1.0% of their mean size), and 0.04 eV at worst."], "outcome": "The top is a saddle that was converged on DFT's forces, with a negative curvature along its mode. DFT relaxations from its two sides gave the structures before and after it. Those could stop at 0.05 eV/Å, so either may be a shelf and no true minimum.", "top_above_the_free_molecule_eV": {"clean": {"rev-vdW-DF2": -5.81, "r²SCAN+rVV10": -6.43, "optB88-vdW": -5.75, "RPBE": -2.28}}, "entrance": "PET-MAD pressed the molecule through the layer onto the slab and lifted it off in several ways, and DFT relaxed only the highest point of the lowest one or two, with the height of its centre held and springs that keep its bonds from stretching far, which can raise it. A point whose layer then moved by over 0.8 Å is passed over, so the easiest way in may be lower. It lay 3.3 Å from the slab, and at -0.85 eV against the free molecule in rev-vdW-DF2. So no clear barrier over the gas was seen, but the potential may hide one further in. In rev-vdW-DF2 it takes 0.6 eV/Å to hold it there, so it's on a steep slope, and the top lies elsewhere.", "rates": {"about": "By transition-state theory, at kT/h over the highest in free energy of the top and the two sides, with no tunnelling, diffusion or count of equivalent paths. Where two fragments meet, a constant is per site, and is to be multiplied by both coverages. The adsorbate's atoms vibrate harmonically on a rigid slab, with imaginary modes and those under 50 cm⁻¹ raised to that, which understates the entropy of what is loosely bound. They leave out the layer's own vibrations and the entropy of its arrangements. The products apart have no energy here, so no rise to them is counted.", "°C": [200, 300, 400], "from_the_gas": {"about": "Of an ideal gas that is trapped at every collision, and then either leaves or takes this step, on 15 sites a nm². It assumes a free way to where the path begins, which may be a ready hole in the layer, so the real chance may be orders of magnitude lower.", "collisions_per_site_and_s_at_10_Pa": [4500.0, 4100.0, 3700.0], "log10_chance_per_collision_if_the_way_in_is_free": {"rev-vdW-DF2": [0.0, 0.0, 0.0], "r²SCAN+rVV10": [0.0, 0.0, 0.0], "optB88-vdW": [0.0, 0.0, 0.0], "RPBE": [0.0, 0.0, 0.0], "range": [0.0, 0.0, 0.0], "range_without_RPBE": [0.0, 0.0, 0.0]}}}, "in_rev-vdW-DF2": {"apart": {"MoO2(acac)2*": "Mo to 4 Mo; C to 1 Mo (×2); C to 3 Mo; H to 1 Mo; O to 1 Mo; O to 3 Mo (×2)", "O*": "O to 3 Mo"}, "along_the_path": {"before": {"eV_against_the_top_on_the_structures_mesh": -0.26, "parting_Mo1–O30_Å": 2.21, "bonded": "Mo to 3 Mo; C to 1 Mo (×2); O to 2 Mo; O to 3 Mo (×2)"}, "top": {"eV_against_the_top_on_the_structures_mesh": 0.0, "parting_Mo1–O30_Å": 2.89, "bonded": "Mo to 3 Mo; C to 2 Mo; C to 1 Mo; O to 2 Mo; O to 3 Mo (×2)"}, "after": {"eV_against_the_top_on_the_structures_mesh": -0.45, "parting_Mo1–O30_Å": 3.3, "bonded": "Mo to 3 Mo; C to 1 Mo (×2); O to 2 Mo; O to 1 Mo; O to 3 Mo (×2)"}}, "at_the_top": {"bonds_to_the_slab_Å": {"Mo1–Mo(s)": [2.63, 2.68, 3.39], "C8–Mo(s)": [2.45, 2.69], "C10–Mo(s)": [2.21], "O15–Mo(s)": [2.13, 2.33], "O30–Mo(s)": [2.0, 2.1, 2.11], "O31–Mo(s)": [2.02, 2.1, 2.15]}, "own_bonds_Å": {"C2–C6": 1.5, "Mo1–O7": 2.0, "C6–O7": 1.3, "C6–C8": 1.43, "C8–C10": 1.5, "C10–C11": 1.51, "Mo1–O15": 2.17, "C10–O15": 1.44, "C16–C20": 1.5, "Mo1–O21": 2.01, "C20–O21": 1.31, "C20–C22": 1.39, "C22–C24": 1.4, "C24–C25": 1.5, "Mo1–O29": 2.01, "C24–O29": 1.29, "Mo1–O31": 2.29}, "bader_charge_e": -2.53, "bader_charges_e": {"Mo1": 1.57, "C2": 0.04, "C6": 0.67, "O7": -1.12, "C8": -0.25, "C10": 0.2, "C11": 0.03, "O15": -1.09, "C16": 0.02, "C20": 0.67, "O21": -1.12, "C22": -0.02, "C24": 0.71, "C25": 0.02, "O29": -1.1, "O30": -1.09, "O31": -1.07}, "work_function_eV": {"the_layer_alone": 5.01, "with_it": 3.96}, "wavenumbers_cm-1": "44 49 52 56 76 93 109 120 122 133 141 150 153 175 180 187 195 208 228 236 249 262 272 294 305 349 377 386 405 411 415 433 453 478 496 504 521 539 568 582 635 651 663 756 788 812 889 932 934 939 989 997 1002 1008 1011 1017 1019 1048 1132 1166 1181 1274 1324 1332 1346 1349 1350 1352 1367 1399 1405 1411 1412 1415 1424 1426 1431 1476 1522 2894 2896 2941 2944 2972 2991 2995 3006 3012 3020 3049 3051 3062 3113", "to_the_nearest_spectators_Å": ["H9–O(l) 2.89", "O31–O(l) 2.92", "C2–O(l) 2.94"], "structure_Å": "Mo1 0.00 0.00 2.21; C2 -1.91 -3.61 3.67; H3 -1.65 -3.47 4.74; H4 -2.92 -3.21 3.52; H5 -1.91 -4.68 3.44; C6 -0.92 -2.86 2.84; O7 -0.99 -1.57 2.97; C8 0.12 -3.55 2.15; H9 0.18 -4.60 2.45; C10 1.48 -2.93 1.96; C11 2.48 -3.21 3.06; H12 2.59 -4.29 3.21; H13 3.47 -2.80 2.81; H14 2.15 -2.74 4.01; O15 1.43 -1.52 1.65; C16 3.45 1.93 3.99; H17 3.94 0.98 4.25; H18 3.62 2.68 4.77; H19 3.92 2.28 3.05; C20 1.99 1.71 3.75; O21 1.72 0.65 3.02; C22 1.02 2.60 4.20; H23 1.35 3.45 4.80; C24 -0.35 2.48 3.92; C25 -1.35 3.47 4.43; H26 -1.91 3.90 3.58; H27 -0.88 4.27 5.01; H28 -2.09 2.95 5.06; O29 -0.85 1.55 3.17; O30 0.54 2.60 1.06; O31 -2.05 0.35 1.25; Mo(s) 0.33 -1.14 -0.13; Mo(s) -0.67 1.28 -0.04; Mo(s) 1.98 1.54 -0.07; Mo(s) 1.17 -3.78 -0.05; Mo(s) -1.51 -3.64 0.01; Mo(s) 3.03 -1.15 -0.01; Mo(s) 1.26 4.14 0.01; Mo(s) -2.44 -1.14 -0.05; Mo(s) -3.40 1.48 0.01; O(l) 0.63 -7.13 1.13; O(l) -2.91 3.14 1.16; O(l) -3.01 -4.61 1.13"}}, "notes": ["The two faces' tops are bound in unlike ways, so their difference includes a change of path."], "doubts": ["Some of these results are doubtful; see the notes after them."], "notes_on_the_results": {"doubts": ["In rev-vdW-DF2 1 of 4 starts of MoO2(acac)2* on the clean face didn't stay as they were. The lowest of those became MoO(acac)2* + O*, 0.04 eV below the given state, which may be short-lived.", "On a rigid slab the saddle has no imaginary mode, so its lowest one is left out of the rates."]}, "run_times": ["a search for a fragment's layers with the learned potential PET-MAD (137 atoms): 3,365 s on 16 vCPUs (AMD EPYC).", "anneals by molecular dynamics, and relaxations with a learned potential, and not DFT (108 atoms): 168 s on one shared H100.", "relaxations with a learned potential, and not DFT (108 atoms): 2 s on one shared H100.", "rev-vdW-DF2 relaxation of a slab in our DFT code, 4 runs (108 atoms): 84 to 111 s each on 16 vCPUs (AMD EPYC).", "rev-vdW-DF2 single point on a slab in our DFT code, with a search for lower electronic states, 3 runs (108 atoms): 52 to 416 s each on 16 vCPUs (AMD EPYC).", "a search for a fragment's poses with the learned potential PET-MAD (131 atoms): 2,301 s on 16 vCPUs (AMD EPYC).", "a search for a step's saddles with the learned potential PET-MAD, 2 runs (131 to 139 atoms): 2,506 to 2,551 s each on 16 vCPUs (AMD EPYC).", "a search for a fragment's poses among spectators with the learned potential PET-MAD (139 atoms): 1,574 s on 16 vCPUs (AMD EPYC).", "rev-vdW-DF2 search for a saddle and its ends in our DFT code, with the learned potential PET-MAD choosing the steps (139 atoms): 1,646 s on 16 vCPUs (AMD EPYC).", "r²SCAN+rVV10 single point on a slab in our DFT code, with a search for lower electronic states, 2 runs (108 to 139 atoms): 346 to 359 s each on 16 vCPUs (AMD EPYC).", "optB88-vdW single point on a slab in our DFT code, with a search for lower electronic states, 2 runs (108 to 139 atoms): 77 to 192 s each on 16 vCPUs (AMD EPYC).", "RPBE single point on a slab in our DFT code, with a search for lower electronic states, 2 runs (108 to 139 atoms): 119 to 122 s each on 16 vCPUs (AMD EPYC).", "a run of our DFT code that needed more memory (139 atoms): 899 s on 16 vCPUs (Intel Xeon).", "rev-vdW-DF2 single point on a slab in our DFT code, with a search for lower electronic states (139 atoms): 495 s on 32 vCPUs (Intel Xeon).", "rev-vdW-DF2 force constants of an adsorbate by finite differences in our DFT code, 6 runs (139 atoms): 1,257 to 3,591 s each on 16 vCPUs (AMD EPYC, Intel Xeon)."]}